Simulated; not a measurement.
{"formula": "Y5ScAg6", "space_group": "Cmmm", "property": "electric field gradients and quadrupole couplings", "method": {"name": "r²SCAN", "program": "dft", "known_error": "In our tests on 74 crystals, 83 quadrupole couplings of various elements lay typically 10% from the measured ones, and within 25% four times in five, though small ones can be far off."}, "notes": ["The gradients are for atoms at rest. Vzz is the tensor's principal value of largest size. A coupling is the size of eQVzz/h, for the isotope's tabulated quadrupole moment Q (Stone, IAEA, INDC(NDS)-0833, 2021). A site's number counts its element's sites in the structure's order."], "caution": "Some of these results are doubtful; see the notes after them.", "values": {"sites": {"Y1": {"Vzz_1e21_V_per_m2": -1.39, "asymmetry": 0.17}, "Y2": {"Vzz_1e21_V_per_m2": -0.51, "asymmetry": 0.2}, "Y3": {"Vzz_1e21_V_per_m2": 1.05, "asymmetry": 0.43}, "Sc": {"Vzz_1e21_V_per_m2": -0.33, "asymmetry": 0.24, "Vzz_axis": "along b", "isotope": "45Sc", "quadrupole_coupling_size_MHz": 1.76, "highest_NQR_line_MHz": 0.375}, "Ag1": {"Vzz_1e21_V_per_m2": -1.33, "asymmetry": 0.58}, "Ag2": {"Vzz_1e21_V_per_m2": -1.34, "asymmetry": 0.16}}}, "structure": {"cell": {"a": 5.074, "b": 15.24, "c": 7.186}, "sites": [["Y", "2a", 0, 0, 0], ["Y", "4i", 0, 0.3314, 0], ["Y", "4j", 0, 0.3348, 0.5], ["Sc", "2d", 0, 0, 0.5], ["Ag", "4l", 0, 0.5, 0.2595], ["Ag", "8n", 0, 0.1612, 0.2583]], "relaxed_in": "r²SCAN", "starting_structure": "a calculated one from the Alexandria database"}, "ground_state": {"method": "r²SCAN", "program": "dft", "energy_above_hull_meV_per_atom": 8, "magnetic_order": "none"}, "notes_on_the_results": {"notes": ["At Sc, a coarser mesh of k-points changes the gradient by 15%.", "At Y1, Y2, Y3, Ag1 and Ag2, a coarser mesh of k-points may change the gradient by up to a quarter, or by 0.04 × 10²¹ V/m² where it is small."]}, "run_times": {"this_property": ["r²SCAN single point with electric field gradients, 2 runs (12 atoms): 11 s (320 k-points) and 22 s (648 k-points) on 16 vCPUs (AMD EPYC)."]}}